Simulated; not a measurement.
{"formula": "SrCa4S5", "space_group": "C2/m", "property": "phonon spectrum", "method": {"name": "harmonic phonons by finite displacements in r²SCAN", "program": "The DFT code for the forces and phonopy 4.13 for the interpolation, with our own scripts for the force constants and sums", "known_error": "In our tests of r²SCAN on insulators without moments, the highest optical frequency at Γ, without any longitudinal shift, was typically 1.3% from the measured one (91 crystals) and the entropy at 298 K 1.2% (62), with nine in ten within about 6 and 4%, but one soft polar mode was 30% too low."}, "notes": ["The force constants are from frozen waves at 6 distinct wavevectors, on a superlattice that is at least 8 Å across.", "The LO–TO splitting is from Born charges and ε∞ found by perturbation theory with r²SCAN.", "The optical frequencies at Γ are without the shift of the longitudinal modes.", "On a superlattice under 10 Å across the displacements may be off by 5% or more, since it has few of the long waves on which they rest.", "The sums over the modes are given whether or not the crystal survives to each temperature, and leave out anharmonicity and thermal expansion.", "An instability between the calculated wavevectors could be missed, as could a weak one to a uniform strain.", "The Debye temperature is that of a Debye spectrum with the same mean frequency, and can lie far from the usual one, which rests on the sound waves.", "The dispersion's lines are in the reciprocal axes of the conventional cell, and run from Γ up to the wave that doubles the primitive cell. A point with * is interpolated, which is least sure for the lowest branches, and can make a real mode imaginary. At ζ = 0 the longitudinal modes have their shift for that direction. On a superlattice under 10 Å across, a low mode with * can be off by half or more, as one was in our test of HfVGe.", "Wavevectors q are in the reciprocal axes of the conventional cell.", "The remaining notes are on the crystal's structure and ground state.", "The gap in r²SCAN is typically 20 to 30% too narrow, by our tests."], "values": {"has_imaginary_modes": false, "highest_frequency_cm-1": 339, "optical_frequencies_at_gamma_cm-1": [103, 119, 123, 135, 141, 146, 154, 160, 190, 190, 193, 195, 199, 208, 209, 214, 217, 226, 226, 227, 230, 231, 246, 257, 260, 275, 282], "highest_longitudinal_frequency_at_gamma_cm-1": 339, "frequencies_at_zone_boundary_cm-1": {"q = (0, 0, 1/2)": [61, 65, 70, 76, 110, 122, 131, 144, 149, 152, 154, 169, 186, 190, 192, 200, 205, 214, 215, 218, 225, 227, 234, 236, 249, 250, 265, 267, 311, 329], "q = (1, 0, 1/2)": [79, 89, 93, 101, 106, 109, 118, 126, 144, 151, 152, 153, 185, 188, 191, 200, 202, 211, 215, 216, 227, 229, 231, 231, 251, 254, 266, 269, 309, 325], "q = (1, 0, 0)": [86, 93, 103, 103, 115, 116, 122, 127, 132, 136, 156, 169, 178, 187, 194, 199, 199, 201, 208, 216, 216, 226, 229, 230, 230, 250, 292, 303, 304, 319], "q = (1/2, 1/2, 0)": [103, 107, 120, 133, 141, 144, 150, 156, 157, 168, 177, 189, 192, 198, 200, 203, 210, 212, 214, 221, 224, 230, 231, 236, 240, 247, 252, 256, 270, 280], "q = (1/2, 1/2, 1/2)": [106, 112, 127, 133, 142, 150, 152, 153, 158, 165, 172, 182, 188, 190, 191, 202, 206, 213, 218, 223, 226, 234, 239, 241, 243, 248, 259, 260, 263, 271]}, "dispersion_cm-1": {"(ζ, 0, 0)": {"ζ = 0": [0, 0, 0, 103, 119, 123, 135, 141, 146, 154, 160, 190, 191, 195, 199, 200, 208, 210, 214, 220, 226, 226, 230, 231, 246, 257, 260, 272, 282, 339], "ζ = 1/2*": [52, 56, 85, 105, 114, 124, 124, 133, 134, 149, 149, 185, 189, 192, 196, 199, 202, 207, 213, 215, 225, 226, 228, 233, 236, 251, 271, 278, 305, 333], "ζ = 1": [86, 93, 103, 103, 115, 116, 122, 127, 132, 136, 156, 169, 178, 187, 194, 199, 199, 201, 208, 216, 216, 226, 229, 230, 230, 250, 292, 303, 304, 319]}, "(0, ζ, 0)": {"ζ = 0": [0, 0, 0, 103, 119, 123, 135, 141, 147, 154, 160, 190, 192, 193, 195, 199, 208, 209, 217, 219, 226, 227, 230, 231, 246, 257, 260, 275, 282, 338], "ζ = 1/2*": [107, 111, 120, 137, 143, 148, 149, 150, 157, 162, 175, 182, 192, 195, 200, 201, 206, 213, 220, 223, 228, 233, 234, 237, 245, 247, 249, 261, 265, 276], "ζ = 1": [86, 93, 103, 103, 115, 116, 122, 127, 132, 136, 156, 169, 178, 187, 194, 199, 199, 201, 208, 216, 216, 226, 229, 230, 230, 250, 292, 303, 304, 319]}, "(0, 0, ζ)": {"ζ = 0": [0, 0, 0, 103, 119, 123, 135, 141, 146, 154, 160, 190, 192, 195, 197, 199, 208, 212, 214, 224, 226, 226, 228, 230, 246, 257, 257, 273, 282, 339], "ζ = 1/4*": [34, 36, 61, 90, 101, 128, 136, 147, 151, 153, 160, 169, 190, 192, 196, 199, 204, 214, 214, 220, 225, 226, 229, 239, 246, 255, 258, 268, 298, 335], "ζ = 1/2": [61, 65, 70, 76, 110, 122, 131, 144, 149, 152, 154, 169, 186, 190, 192, 200, 205, 214, 215, 218, 225, 227, 234, 236, 249, 250, 265, 267, 311, 329]}}, "density_of_states": {"bin_width_cm-1": 20, "percent_of_modes": [0, 0, 1, 1, 3, 7, 8, 13, 5, 14, 13, 16, 10, 4, 3, 2, 1]}, "mean_frequency_cm-1": 192, "mean_frequency_by_element_cm-1": {"Sr": 132, "Ca": 182, "S": 212}, "debye_temperature_of_the_mean_frequency_K": 368, "widest_gap_cm-1": 0, "zero_point_energy_meV_per_atom": 35.7, "vibrational_free_energy_meV_per_atom": {"50 K": 35, "100 K": 33, "200 K": 18, "298 K": -7, "600 K": -127, "1000 K": -346}, "vibrational_entropy_J_per_K_mol_atoms": {"50 K": 1.6, "100 K": 7.8, "200 K": 20.3, "298 K": 29.2, "600 K": 45.9, "1000 K": 58.5}, "isochoric_heat_capacity_J_per_K_mol_atoms": {"50 K": 4.5, "100 K": 13.9, "200 K": 21.1, "298 K": 23.1, "600 K": 24.5, "1000 K": 24.8}, "isochoric_specific_heat_at_298_K_J_per_g_K": 0.566, "mean_on_site_force_constant_N_per_m": {"Sr": 103, "Ca": 85, "S": 90}, "rms_displacement_along_one_axis_at_298_K_Å": {"Sr": 0.085, "Ca": 0.09, "S": 0.087}, "rms_displacement_along_one_axis_at_0_K_Å": {"Sr": 0.041, "Ca": 0.051, "S": 0.052}, "rms_displacement_by_axis_at_298_K_Å": {"Sr": {"a": 0.086, "b": 0.084, "c": 0.085}, "Ca": {"a": 0.09, "b": 0.09, "c": 0.09}, "S": {"a": 0.087, "b": 0.087, "c": 0.087}}}, "structure": {"cell": {"a": 13.527, "b": 4.077, "c": 9.996, "beta": 119.49}, "sites": [["Sr", "2a", 0, 0, 0], ["Ca", "4i", 0.2001, 0, 0.7967], ["Ca", "4i", 0.4008, 0, 0.5986], ["S", "2c", 0, 0, 0.5], ["S", "4i", 0.203, 0, 0.3069], ["S", "4i", 0.3954, 0, 0.1051]], "relaxed_in": "r²SCAN", "starting_structure": "a calculated one from the Alexandria database"}, "ground_state": {"method": "r²SCAN", "program": "dft", "energy_above_hull_meV_per_atom": 11, "magnetic_order": "none"}, "notes_on_the_results": {"notes": ["The zone's boundary is listed only where a wave doubles the cell. The softest mode there has 48% of its kinetic energy on Sr, 29% on S and 23% on Ca, and moves the atoms mostly along b. Sr moves furthest.", "The spectrum has no gap wider than 6 cm⁻¹."]}, "run_times": {"this_property": ["r²SCAN single point, 25 runs (10 atoms, 80 k-points): 9 to 21 s each on 4 vCPUs (AMD EPYC), summing to 6.5 min.", "r²SCAN single point, 66 runs (20 atoms, 40 k-points): 8 to 16 s each on 16 vCPUs (AMD EPYC), summing to 14 min.", "r²SCAN DFPT permittivity and Born charges with their ground state (10 atoms, 48 k-points, further k-points of its own for the field's response): 16 s on 16 vCPUs (AMD EPYC).", "phonopy, phonon spectrum and thermal properties from given force constants (10 atoms): 3 s on 4 vCPUs (AMD EPYC).", "phonopy, phonon density of states from given force constants (10 atoms): 2 s on 4 vCPUs (AMD EPYC).", "phonopy, phonon dispersion from given force constants (10 atoms): 2 s on 4 vCPUs (AMD EPYC).", "Together these used 4.1 vCPU-hours."]}}